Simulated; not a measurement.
{"material": "amorphous SiO₂/largely crystalline HfO₂ with an oxide layer of 50% Sr and 50% V", "family": "dipole layers between amorphous silica and largely crystalline hafnia", "design": {"dopant": "V", "codopant": "Sr", "share": 50}, "added_cations_1e14_per_cm2": {"Sr": 3.63, "V": 3.63}, "method": "Learned potentials made this structure. NEP89 quenched the two films, and PET-MAD relaxed them, and then, with every mass set to 25 u, melted the middle of the stack at 5000 K, held it at 3200 K for 4.5 ps, cooled it to 1400 K in 9 ps and then to 100 K, and relaxed it. r²SCAN at 500 eV (PAW, Γ point, dipole correction) then relaxed it for up to 12 steps, towards 0.12 eV/Å. Atoms tagged 0 stayed where the potentials put them, and those tagged 2 moved as one body. The undoped stacks' and crystalline oxides' values were calculated beforehand in the DFT code, with the same PAW files. A threshold shift is the vacuum step of a blank, which is the same stack with a layer of HfO₂, less this stack's.", "check_against_measurements": "This method missed its check: for six elements, differences between mean shifts were 0.32 V off, where 0.25 was allowed and predicting no change gives 0.44. That supports a large change's direction, and not its size. The other quantities are unchecked. Measured with Sr alone, in other stacks: the most negative of five caps of unknown dose (Kirsch et al., Applied Physics Letters, 2008), whose shifts were 0.25 to 0.6 V in size (Sivasubramani et al., VLSI Symposium 2007). No measured shift was compared for V.", "limits": "There is no silicon channel, gate metal or fixed charge, and the layer was put at the interface by hand. The potentials have no explicit long-range electrostatics. PET-MAD's energies favour large dipoles more than r²SCAN's do, so it probably exaggerates differences between layers. The slab's free faces can set its gap. The melt's height is fixed by an assumed volume for each oxide, which the added thickness mostly repeats.", "note": "This is one small glass. Its step scatters from glass to glass by 0.6 to 1.2 V, depending on the layer, so only the mean of many is a prediction. A state's shares are as the DFT code divides it among the atoms, and another division would give other shares.", "zero_of_the_shifts": "The blank only adds HfO₂ to HfO₂, which should shift nothing, yet its vacuum step lies 0.26 ± 0.05 V from that of the stack with no layer, for an unknown cause. So the zero of these shifts is unsure by about that much, and those from the blank were mostly more negative than the measured ones.", "threshold_shift_of_all_cells_V": {"mean": -0.648, "standard_error": 0.08, "cells": 126, "mean_from_the_stack_with_no_layer": -0.387}, "r2SCAN": {"vacuum_step_hafnia_less_silica_eV": -2.037, "slab_gap_eV": 1.693, "highest_filled_state_shares": {"Si": 0.04, "O": 0.94, "Hf": 0.01, "Sr": 0.01, "V": 0.0}, "lowest_empty_state_shares": {"Si": 0.01, "O": 0.23, "Hf": 0.01, "Sr": 0.0, "V": 0.75}, "threshold_shift_V": 0.015, "largest_force_left_eV_per_angstrom": 0.116, "dopants": {"Sr": {"effective_coordination_number": 5.6, "oxygen_bond_angstrom": 2.542, "share_of_its_oxygens_on_Si": 0.52, "share_of_its_oxygens_on_Hf": 0.52}, "V": {"effective_coordination_number": 3.72, "oxygen_bond_angstrom": 1.712, "share_of_its_oxygens_on_Si": 0.25, "share_of_its_oxygens_on_Hf": 0.56}}, "Si_O_Si_bridges": 41, "oxygens_on_one_Si": 14, "O_O_bonds": 0}, "structure_from_the_learned_potentials": {"cell_angstrom": [10.5, 10.5, 30.0], "elements": "Si O Si O Si O Si Si O O O Si O Si O O O Si O O O O Si O Si O O O O Si O O O O O O Si Si Si Si Si O O O O O Si O O O O O O O O O Si O O O Si Si O O O Si O Si O O Si Si O O Hf Hf O O Hf O Hf O O O O Hf Hf O Hf O Hf O O Hf O O O O O Hf O Hf O O O O Hf O O O O Hf O O Hf O O Hf Hf O O Hf O Hf Hf O Hf O O O Hf O O O Hf O O O O O O Hf Hf O O Sr O Sr O O O Sr O V O O Sr O O V V O O O O V", "tags": "0101000011111101111111011001100100101110100001111000001000010100110100101212211221211221122211122111212111112212111122111222121212212212221212221111111111111111111111", "positions_angstrom": [[3.743, 9.258, 7.493], [6.473, 4.59, 9.703], [0.996, 9.025, 6.652], [5.19, 2.753, 11.161], [5.669, 6.847, 7.659], [3.729, 0.395, 7.707], [1.188, 6.043, 6.332], [9.689, 3.949, 6.101], [4.928, 10.054, 15.506], [9.34, 2.675, 14.074], [1.094, 2.931, 11.968], [8.764, 1.182, 9.558], [1.937, 7.021, 10.336], [3.079, 5.956, 11.008], [6.398, 7.084, 9.084], [5.985, 6.538, 13.574], [4.069, 3.17, 13.451], [9.525, 4.281, 13.75], [0.356, 4.445, 9.996], [8.987, 10.331, 10.452], [8.321, 5.427, 14.04], [2.366, 5.364, 12.337], [3.985, 4.706, 6.454], [4.336, 6.898, 11.506], [5.505, 2.758, 12.76], [5.349, 4.508, 5.528], [6.988, 3.467, 7.362], [9.195, 2.426, 10.511], [1.349, 1.934, 14.406], [10.188, 5.199, 8.767], [9.614, 4.097, 7.728], [10.287, 0.663, 12.502], [8.946, 6.193, 9.051], [3.477, 3.138, 6.692], [5.376, 7.914, 17.03], [4.702, 2.614, 8.774], [7.09, 5.537, 12.886], [4.759, 7.448, 12.965], [5.049, 3.734, 9.915], [4.295, 1.884, 7.389], [10.316, 3.437, 11.141], [2.595, 9.152, 6.344], [4.532, 5.652, 7.704], [8.241, 4.316, 5.396], [0.747, 9.041, 8.262], [3.777, 4.781, 10.122], [6.067, 9.244, 16.381], [1.093, 9.444, 10.744], [6.482, 9.986, 17.811], [8.18, 1.117, 6.357], [0.695, 7.567, 5.985], [9.844, 1.242, 8.367], [0.072, 10.287, 6.164], [0.232, 5.026, 5.515], [3.294, 0.209, 13.317], [2.716, 5.594, 5.929], [6.854, 4.629, 6.21], [5.634, 1.477, 6.577], [7.288, 1.22, 8.768], [7.507, 6.205, 11.438], [9.772, 1.103, 6.715], [10.173, 9.844, 11.519], [5.046, 8.304, 7.157], [3.22, 8.6, 8.886], [5.244, 8.988, 13.076], [7.376, 5.974, 9.818], [6.85, 6.189, 6.72], [1.717, 8.499, 9.549], [0.929, 5.877, 7.943], [10.278, 2.436, 5.917], [10.413, 1.417, 13.945], [7.044, 1.832, 7.272], [3.896, 8.284, 20.859], [3.032, 3.048, 22.592], [5.603, 1.172, 18.485], [1.783, 6.54, 24.178], [5.886, 4.794, 24.602], [4.221, 3.241, 18.765], [3.006, 10.217, 20.521], [0.637, 4.79, 24.604], [1.784, 3.042, 24.178], [9.399, 1.262, 21.001], [8.282, 3.041, 22.592], [1.337, 9.712, 19.578], [1.39, 7.003, 19.269], [9.695, 8.29, 23.074], [7.034, 3.042, 24.178], [4.14, 6.438, 19.018], [5.519, 4.886, 19.273], [0.639, 8.29, 24.598], [4.446, 8.294, 23.074], [5.561, 10.044, 22.788], [4.236, 4.729, 20.942], [2.173, 3.585, 13.569], [6.513, 1.9, 16.713], [0.639, 1.292, 24.601], [8.28, 6.545, 22.591], [1.657, 1.419, 20.69], [3.819, 1.37, 17.061], [5.294, 8.182, 19.05], [3.08, 4.796, 24.55], [8.099, 6.516, 20.41], [0.309, 6.538, 22.788], [1.739, 2.702, 18.495], [2.022, 9.426, 15.22], [9.183, 6.729, 18.691], [8.081, 10.065, 20.512], [9.444, 8.244, 20.884], [0.311, 3.042, 22.788], [3.03, 10.041, 22.59], [4.343, 10.072, 19.028], [9.696, 4.79, 23.075], [1.728, 4.646, 20.441], [6.658, 6.516, 18.911], [0.254, 1.15, 19.232], [9.457, 4.402, 12.127], [8.331, 1.296, 24.55], [1.782, 10.04, 24.175], [10.446, 8.319, 18.953], [4.203, 1.388, 20.917], [9.934, 0.197, 14.974], [9.696, 1.293, 23.074], [5.888, 1.292, 24.603], [7.032, 6.543, 24.177], [8.249, 3.083, 20.462], [3.081, 8.292, 24.548], [2.784, 6.359, 20.49], [3.08, 1.294, 24.543], [6.83, 8.476, 20.398], [8.328, 4.793, 24.546], [4.446, 4.794, 23.075], [9.376, 4.81, 20.856], [8.331, 8.293, 24.55], [8.28, 10.044, 22.593], [2.874, 3.031, 20.467], [5.56, 3.043, 22.79], [3.031, 6.543, 22.591], [5.889, 8.295, 24.601], [6.908, 4.787, 20.73], [0.307, 10.041, 22.788], [5.898, 4.688, 17.003], [4.448, 1.292, 23.072], [7.034, 10.043, 24.179], [5.56, 6.544, 22.787], [6.248, 1.472, 13.254], [0.954, 7.164, 13.29], [9.32, 10.127, 18.951], [0.204, 4.793, 18.483], [6.859, 3.231, 18.846], [9.548, 2.744, 18.978], [2.736, 3.748, 16.026], [7.557, 6.578, 16.408], [0.888, 0.565, 17.277], [3.792, 9.55, 14.246], [0.456, 4.822, 14.282], [3.393, 7.689, 13.867], [7.5, 10.053, 13.407], [8.53, 4.17, 16.652], [6.501, 4.075, 12.858], [7.078, 3.472, 17.084], [3.085, 2.81, 17.343], [7.324, 8.848, 15.502], [9.698, 8.63, 12.426], [0.014, 8.543, 16.86], [6.891, 1.108, 20.081], [0.632, 9.941, 16.07]]}, "structure_after_r2SCAN": {"cell_angstrom": [10.5, 10.5, 30.0], "elements": "Si O Si O Si O Si Si O O O Si O Si O O O Si O O O O Si O Si O O O O Si O O O O O O Si Si Si Si Si O O O O O Si O O O O O O O O O Si O O O Si Si O O O Si O Si O O Si Si O O Hf Hf O O Hf O Hf O O O O Hf Hf O Hf O Hf O O Hf O O O O O Hf O Hf O O O O Hf O O O O Hf O O Hf O O Hf Hf O O Hf O Hf Hf O Hf O O O Hf O O O Hf O O O O O O Hf Hf O O Sr O Sr O O O Sr O V O O Sr O O V V O O O O V", "tags": "0101000011111101111111011001100100101110100001111000001000010100110100101212211221211221122211122111212111112212111122111222121212212212221212221111111111111111111111", "positions_angstrom": [[3.743, 9.258, 7.493], [6.479, 4.591, 9.704], [0.996, 9.025, 6.652], [5.178, 2.763, 11.159], [5.669, 6.847, 7.659], [3.729, 0.395, 7.707], [1.188, 6.043, 6.332], [9.689, 3.949, 6.101], [4.71, 10.316, 15.261], [9.252, 2.804, 13.907], [0.954, 3.006, 12.038], [8.754, 1.203, 9.545], [1.921, 7.024, 10.313], [3.074, 5.978, 10.981], [6.398, 7.084, 9.084], [5.952, 6.772, 13.524], [3.981, 3.206, 13.428], [9.424, 4.417, 13.625], [0.383, 4.433, 9.971], [8.96, 10.355, 10.443], [8.223, 5.552, 13.931], [2.36, 5.416, 12.322], [3.985, 4.706, 6.454], [4.335, 6.938, 11.432], [5.436, 2.869, 12.76], [5.349, 4.508, 5.528], [6.988, 3.467, 7.362], [9.141, 2.468, 10.49], [1.242, 2.051, 14.433], [10.188, 5.199, 8.767], [9.614, 4.097, 7.728], [10.354, 0.737, 12.39], [8.946, 6.193, 9.051], [3.477, 3.138, 6.692], [5.052, 8.122, 16.678], [4.702, 2.614, 8.774], [6.984, 5.695, 12.819], [4.698, 7.611, 12.851], [5.047, 3.742, 9.908], [4.295, 1.884, 7.389], [10.245, 3.495, 11.115], [2.595, 9.152, 6.344], [4.532, 5.652, 7.704], [8.241, 4.316, 5.396], [0.747, 9.041, 8.262], [3.773, 4.787, 10.118], [5.812, 9.466, 16.141], [1.077, 9.436, 10.731], [6.122, 10.14, 17.634], [8.18, 1.117, 6.357], [0.695, 7.567, 5.985], [9.844, 1.242, 8.367], [0.072, 10.287, 6.164], [0.232, 5.026, 5.515], [3.107, 0.353, 13.041], [2.716, 5.594, 5.929], [6.854, 4.629, 6.21], [5.634, 1.477, 6.577], [7.288, 1.22, 8.768], [7.449, 6.323, 11.39], [9.772, 1.103, 6.715], [10.168, 9.884, 11.49], [5.046, 8.304, 7.157], [3.22, 8.6, 8.886], [5.119, 9.17, 12.879], [7.375, 5.982, 9.794], [6.85, 6.189, 6.72], [1.714, 8.502, 9.537], [0.929, 5.877, 7.943], [10.278, 2.436, 5.917], [10.357, 1.576, 13.788], [7.044, 1.832, 7.272], [3.489, 8.442, 20.486], [2.612, 3.209, 22.204], [5.156, 1.327, 18.228], [1.363, 6.701, 23.791], [5.466, 4.955, 24.214], [3.806, 3.408, 18.405], [2.577, 10.367, 20.147], [0.216, 4.952, 24.217], [1.363, 3.203, 23.791], [8.998, 1.398, 20.617], [7.861, 3.202, 22.205], [0.859, 9.823, 19.385], [0.987, 7.161, 18.886], [9.275, 8.451, 22.686], [6.613, 3.203, 23.791], [3.735, 6.6, 18.623], [5.128, 5.057, 18.904], [0.218, 8.452, 24.211], [4.025, 8.455, 22.686], [5.14, 10.205, 22.401], [3.826, 4.898, 20.561], [2.114, 3.706, 13.578], [6.08, 1.991, 16.47], [0.218, 1.454, 24.214], [7.86, 6.706, 22.204], [1.261, 1.591, 20.299], [3.414, 1.543, 16.722], [4.893, 8.346, 18.694], [2.659, 4.957, 24.163], [7.7, 6.676, 20.039], [-0.111, 6.7, 22.401], [1.313, 2.88, 18.083], [1.843, 9.542, 14.934], [8.777, 6.888, 18.31], [7.669, 10.217, 20.108], [9.02, 8.403, 20.5], [-0.109, 3.204, 22.4], [2.609, 10.202, 22.203], [3.875, 10.209, 18.626], [9.276, 4.951, 22.688], [1.326, 4.815, 20.035], [6.255, 6.681, 18.553], [-0.16, 1.294, 18.875], [9.362, 4.534, 12.002], [7.91, 1.457, 24.162], [1.362, 10.202, 23.788], [10.044, 8.468, 18.572], [3.812, 1.554, 20.492], [9.749, 0.356, 14.775], [9.276, 1.454, 22.687], [5.467, 1.453, 24.216], [6.611, 6.704, 23.79], [7.838, 3.234, 20.082], [2.66, 8.453, 24.161], [2.385, 6.529, 20.094], [2.66, 1.455, 24.156], [6.408, 8.629, 20.064], [7.907, 4.954, 24.159], [4.025, 4.955, 22.687], [8.973, 4.974, 20.475], [7.911, 8.454, 24.163], [7.86, 10.205, 22.205], [2.453, 3.206, 20.092], [5.139, 3.204, 22.402], [2.61, 6.704, 22.204], [5.468, 8.456, 24.214], [6.5, 4.952, 20.375], [-0.113, 10.202, 22.401], [5.494, 4.829, 16.644], [4.028, 1.453, 22.685], [6.614, 10.204, 23.792], [5.139, 6.706, 22.4], [6.268, 1.671, 13.322], [0.904, 7.246, 13.241], [8.914, 10.276, 18.545], [-0.203, 4.954, 18.072], [6.445, 3.404, 18.5], [9.149, 2.892, 18.616], [2.509, 4.064, 15.74], [7.178, 6.734, 16.095], [0.686, 0.567, 17.07], [3.618, 9.732, 14.007], [0.322, 4.966, 14.207], [3.316, 7.833, 13.71], [7.426, 10.195, 13.228], [8.128, 4.256, 16.367], [6.29, 4.286, 12.827], [6.648, 3.587, 16.728], [2.698, 2.981, 17.001], [7.12, 9.078, 15.345], [9.661, 8.712, 12.43], [-0.235, 8.614, 16.487], [6.493, 1.303, 19.783], [0.44, 10.028, 15.786]]}, "run_times": ["melt and quench of 2 cells with the learned potential PET-MAD, 64 runs (166 atoms): 2,007 to 5,670 s each on 4 vCPUs (AMD EPYC, Intel Xeon).", "r²SCAN relaxation, 128 runs (166 atoms): 115 to 1,144 s each on 16 vCPUs (AMD EPYC, Intel Xeon).", "HSE06 single point, 4 runs (166 atoms): 723 to 1,045 s each on 16 vCPUs (AMD EPYC, Intel Xeon)."]}